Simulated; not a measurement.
{"formula": "Fr3Hg2Cl2F5", "space_group": "I4/mmm", "property": "refractive index and optical absorption", "method": {"name": "r²SCAN+rVV10 by independent particles, moved to HSE06's gap, without excitons, local fields, phonons or spin–orbit coupling", "program": "dft", "known_error": "In our tests on 54 crystals with direct gaps over 1.2 eV, it missed the refractive index measured below the gap by 3% on average, while Abbe numbers were about a quarter too high, and absorption near the edge was often only half the measured."}, "notes": ["If p, d or f levels of Hg form a band edge, spin–orbit coupling mixes them, which can brighten a weak or forbidden transition, though not one that parity forbids, and can shrink the spread between polarisations.", "The onsets share the error of HSE06's gap. In our tests on 150 semiconductors to which it gave 1 to 4 eV, HSE06 missed the measured gap by 0.3 eV on average, and was up to about 1 eV too narrow in ionic ones.", "The remaining notes are on the crystal's structure and ground state.", "Nearly all the compounds of Fr from which the hull is built are copies of like elements' compounds, so a missing competing phase is likelier than usual.", "The gap of a halide in r²SCAN+rVV10 is typically 25 to 35% too narrow, by our tests."], "caution": "Some of these results are doubtful; see the notes after them.", "values": {"refractive_index_at_long_wavelengths": 1.75, "electronic_permittivity": 3.07, "refractive_index_at_589_nm": 1.78, "refractive_index_at_589_nm_by_polarisation": {"across c": 1.76, "along c": 1.84}, "birefringence_at_long_wavelengths": 0.074, "birefringence_at_589_nm": 0.081, "abbe_number": 32, "onset_of_direct_absorption_at_1_per_μm_eV": 4.12, "onset_above_band_gap_eV": 1.18, "onset_of_direct_absorption_at_10_per_μm_eV": 4.67, "direct_absorption_at_589_nm_per_μm": 0, "efficiency_of_an_ideal_solar_cell_0.5_μm_thick_by_direct_absorption_percent": 0.1}, "structure": {"cell": {"a": 4.809, "c": 24.85}, "sites": [["Fr", "2a", 0, 0, 0], ["Fr", "4e", 0, 0, 0.1654], ["Hg", "4e", 0, 0, 0.4105], ["Cl", "4e", 0, 0, 0.3093], ["F", "2b", 0, 0, 0.5], ["F", "8g", 0, 0.5, 0.085]], "relaxed_in": "r²SCAN+rVV10", "starting_structure": "a guess, made by putting other elements into another crystal's structure, with its cell estimated from like compounds, by learned potentials and a fit to DFT's volumes"}, "ground_state": {"method": "r²SCAN+rVV10", "program": "dft", "energy_above_hull_meV_per_atom": 10, "magnetic_order": "none"}, "notes_on_the_results": {"notes": ["Every transition is moved up by 0.99 eV, which makes the least direct gap 3.82 eV, as in HSE06. The band gap in HSE06 is 2.94 eV, and without phonons nothing is absorbed between the two.", "The transition across r²SCAN+rVV10's least direct gap, at Γ, is weak: its Kane energy 2|p|²/m is 0.51 eV, as a mean over polarisations (0.77 across c and 0.00 along c). That is summed over the 2 transitions within about 0.03 eV of the lowest. The first transition at that point whose mean Kane energy is 1 eV or more lies 0.44 eV higher.", "Some polarisation reaches 1 per μm at 3.95 eV, and at 4.25 eV all of them do, a spread of 0.30 eV. By axis, it is first reached at 3.95 eV across c and 4.25 eV along c.", "Up to 11 eV, the mean ε₂, smoothed by 0.1 eV, has peaks of 0.88 at 4.8 eV, 2.6 at 6.0 eV, 0.99 at 7.5 eV and 2.2 at 9.7 eV.", "Sunlight (AM1.5G) offers 2.2 mA/cm² above the band gap of 2.94 eV, of which a film 500 nm thick on a mirror, with no reflection at its front, absorbs 0.0 by direct transitions. With only the radiative loss of a perfect absorber with that gap, a film's efficiency would be 0.1%. With so indirect a gap a real film also absorbs with a phonon's help, as silicon does, and could be far more efficient.", "Spin–orbit coupling, which is left out, narrows the least direct gap by 0.28 eV, and may move the onsets by as much."]}, "run_times": {"this_property": ["HSE06 single point with band energies (12 atoms, 49 k-points, bands at 5 k-points): 56 s on 32 vCPUs (Intel Xeon).", "r²SCAN+rVV10 single point with independent-particle optics, 2 runs (12 atoms, 64 k-points): 99 s (1 k-point for the optics, 24 empty bands) and 5.5 min (54 empty bands, k·p interpolation between the k-points) on 4 vCPUs (Intel Xeon).", "Together these used 59 vCPU-minutes."]}}